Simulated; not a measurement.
{"formula": "Ca5Ga6O14", "space_group": "Cmc2_1", "property": "Raman spectrum", "method": {"name": "harmonic modes at Γ, from force constants, Born charges and Raman tensors by perturbation theory in r²SCAN, with Placzek's formula for a powder's areas at 532 nm and 300 K, off resonance", "program": "The DFT code, with our own scripts for the modes, their symmetries and their areas", "known_error": "In our tests on 40 insulators, half of 110 measured Raman lines were met within 1.4%, and nine in ten within 7%; the line of largest area was the one that is measured strongest in 8 of 10 crystals (whose spectra we took from memory), and no efficiency was set against a measured one."}, "notes": ["Strongest means of largest area. Widths aren't calculated, and a narrow line may stand taller.", "Only a few kinds of bond are examined in naming a mode's motion, so it may also stretch others.", "The remaining notes are on the crystal's structure and ground state.", "The gap in r²SCAN is typically 20 to 30% too narrow, by our tests."], "structure": {"cell": {"a": 11.49, "b": 11.269, "c": 10.473}, "sites": [["Ca", "4a", 0, 0.0268, 0], ["Ca", "8b", 0.1427, 0.316, 0.0452], ["Ca", "8b", 0.1586, 0.3999, 0.4974], ["Ga", "4a", 0, 0.1997, 0.3049], ["Ga", "4a", 0, 0.4997, 0.2799], ["Ga", "8b", 0.1437, 0.1453, 0.7371], ["Ga", "8b", 0.244, 0.097, 0.2687], ["O", "4a", 0, 0.1129, 0.6723], ["O", "4a", 0, 0.2005, 0.1314], ["O", "4a", 0, 0.3534, 0.3672], ["O", "4a", 0, 0.4884, 0.1082], ["O", "8b", 0.1253, 0.1245, 0.3794], ["O", "8b", 0.1263, 0.4342, 0.8665], ["O", "8b", 0.1608, 0.1494, 0.9096], ["O", "8b", 0.2138, 0.2781, 0.6626], ["O", "8b", 0.2346, 0.028, 0.654]], "relaxed_in": "r²SCAN", "starting_structure": "a calculated one from the Materials Project"}, "values": {"lines_allowed_by_symmetry": 147, "strongest_line_cm-1": 676, "strongest_line_percent_of_area": 17, "strongest_line_efficiency_1e-9_per_cm_per_sr": 34, "total_efficiency_1e-9_per_cm_per_sr": 200, "lines": [{"frequency_cm-1": 59, "symmetry": "A2", "area_percent_of_strongest": "<1", "kinetic_energy_and_motion": "Ga 56%, O 27%, Ca 17%"}, {"frequency_cm-1": 75, "symmetry": "A1", "area_percent_of_strongest": 1, "kinetic_energy_and_motion": "Ga 66%, O 28%"}, {"frequency_cm-1": 77, "symmetry": "B1", "area_percent_of_strongest": 2, "kinetic_energy_and_motion": "Ca 39%, O 36%, Ga 26%"}, {"frequency_cm-1": 81, "symmetry": "A2", "area_percent_of_strongest": 2, "kinetic_energy_and_motion": "Ca 60%, O 28%"}, {"frequency_cm-1": 91, "symmetry": "B2", "area_percent_of_strongest": 3, "kinetic_energy_and_motion": "Ga 58%, O 30%"}, {"frequency_cm-1": 98, "symmetry": "A2", "area_percent_of_strongest": "<1", "kinetic_energy_and_motion": "Ga 46%, Ca 32%, O 22%"}, {"frequency_cm-1": 98, "symmetry": "A1", "area_percent_of_strongest": 5, "kinetic_energy_and_motion": "Ga 49%, O 26%, Ca 25%"}, {"frequency_cm-1": 99, "symmetry": "B1", "area_percent_of_strongest": 6, "kinetic_energy_and_motion": "Ga 43%, Ca 39%, O 18%"}, {"frequency_cm-1": 110, "symmetry": "A1", "area_percent_of_strongest": 3, "kinetic_energy_and_motion": "Ga 45%, O 35%, Ca 19%"}, {"frequency_cm-1": 111, "symmetry": "B2", "area_percent_of_strongest": 2, "kinetic_energy_and_motion": "Ca 43%, Ga 32%, O 25%"}, {"frequency_cm-1": 112, "symmetry": "A2", "area_percent_of_strongest": 2, "kinetic_energy_and_motion": "Ca 49%, Ga 29%, O 22%"}, {"frequency_cm-1": 115, "symmetry": "A1", "area_percent_of_strongest": 7, "kinetic_energy_and_motion": "Ca 60%, O 21%, Ga 19%"}, {"frequency_cm-1": 116, "symmetry": "B1", "area_percent_of_strongest": 5, "kinetic_energy_and_motion": "Ca 47%, O 31%, Ga 22%"}, {"frequency_cm-1": 119, "symmetry": "B2", "area_percent_of_strongest": "<1", "kinetic_energy_and_motion": "O 37%, Ga 35%, Ca 29%"}, {"frequency_cm-1": 123, "symmetry": "A2", "area_percent_of_strongest": "<1", "kinetic_energy_and_motion": "Ca 44%, Ga 36%, O 20%"}, {"frequency_cm-1": 125, "symmetry": "B1", "area_percent_of_strongest": 11, "kinetic_energy_and_motion": "Ga 52%, O 27%, Ca 20%"}, {"frequency_cm-1": 128, "symmetry": "B2", "area_percent_of_strongest": 2, "kinetic_energy_and_motion": "Ga 39%, Ca 34%, O 26%"}, {"frequency_cm-1": 131, "symmetry": "A2", "area_percent_of_strongest": 2, "kinetic_energy_and_motion": "Ca 57%, Ga 30%"}, {"frequency_cm-1": 132, "symmetry": "A1", "area_percent_of_strongest": 2, "kinetic_energy_and_motion": "Ca 39%, Ga 36%, O 25%"}, {"frequency_cm-1": 136, "symmetry": "B1", "area_percent_of_strongest": 1, "kinetic_energy_and_motion": "Ca 61%, Ga 21%, O 18%"}, {"frequency_cm-1": 140, "symmetry": "B2", "area_percent_of_strongest": "<1", "kinetic_energy_and_motion": "Ga 40%, Ca 40%, O 20%"}, {"frequency_cm-1": 144, "symmetry": "A2", "area_percent_of_strongest": "<1", "kinetic_energy_and_motion": "Ga 49%, Ca 27%, O 24%"}, {"frequency_cm-1": 146, "symmetry": "A1", "area_percent_of_strongest": 4, "kinetic_energy_and_motion": "Ga 36%, O 33%, Ca 31%"}, {"frequency_cm-1": 148, "symmetry": "A2", "area_percent_of_strongest": "<1", "kinetic_energy_and_motion": "O 44%, Ga 28%, Ca 28%"}, {"frequency_cm-1": 153, "symmetry": "B2", "area_percent_of_strongest": 7, "kinetic_energy_and_motion": "O 47%, Ga 31%, Ca 22%"}, {"frequency_cm-1": 154, "symmetry": "B1", "area_percent_of_strongest": 2, "kinetic_energy_and_motion": "Ca 52%, Ga 29%, O 19%"}, {"frequency_cm-1": 157, "symmetry": "A1", "area_percent_of_strongest": 5, "kinetic_energy_and_motion": "Ga 38%, Ca 31%, O 31%"}, {"frequency_cm-1": 165, "symmetry": "B1", "area_percent_of_strongest": 1, "kinetic_energy_and_motion": "Ga 38%, Ca 32%, O 31%"}, {"frequency_cm-1": 167, "symmetry": "A1", "area_percent_of_strongest": 10, "kinetic_energy_and_motion": "Ca 55%, Ga 27%, O 19%"}, {"frequency_cm-1": 168, "symmetry": "B2", "area_percent_of_strongest": 3, "kinetic_energy_and_motion": "Ga 47%, Ca 28%, O 25%"}, {"frequency_cm-1": 171, "symmetry": "B2", "area_percent_of_strongest": "<1", "kinetic_energy_and_motion": "Ga 56%, Ca 23%, O 21%"}, {"frequency_cm-1": 172, "symmetry": "B1", "area_percent_of_strongest": 3, "kinetic_energy_and_motion": "Ca 55%, O 24%, Ga 21%"}, {"frequency_cm-1": 173, "symmetry": "A2", "area_percent_of_strongest": "<1", "kinetic_energy_and_motion": "Ga 39%, Ca 34%, O 26%"}, {"frequency_cm-1": 176, "symmetry": "A1", "area_percent_of_strongest": 3, "kinetic_energy_and_motion": "O 46%, Ga 40%"}, {"frequency_cm-1": 179, "symmetry": "B2", "area_percent_of_strongest": 2, "kinetic_energy_and_motion": "Ga 53%, O 32%"}, {"frequency_cm-1": 180, "symmetry": "B1", "area_percent_of_strongest": "<1", "kinetic_energy_and_motion": "Ga 69%, Ca 16%"}, {"frequency_cm-1": 184, "symmetry": "A1", "area_percent_of_strongest": 6, "kinetic_energy_and_motion": "O 43%, Ga 39%, Ca 18%"}, {"frequency_cm-1": 185, "symmetry": "A2", "area_percent_of_strongest": "<1", "kinetic_energy_and_motion": "Ga 62%, O 22%, Ca 15%"}, {"frequency_cm-1": 186, "symmetry": "B2", "area_percent_of_strongest": 3, "kinetic_energy_and_motion": "Ga 48%, O 38%"}, {"frequency_cm-1": 193, "symmetry": "A2", "area_percent_of_strongest": 3, "kinetic_energy_and_motion": "Ga 51%, Ca 36%"}, {"frequency_cm-1": 194, "symmetry": "B2", "area_percent_of_strongest": 9, "kinetic_energy_and_motion": "O 40%, Ga 31%, Ca 29%"}, {"frequency_cm-1": 198, "symmetry": "A1", "area_percent_of_strongest": 2, "kinetic_energy_and_motion": "Ga 40%, O 37%, Ca 24%"}, {"frequency_cm-1": 201, "symmetry": "B1", "area_percent_of_strongest": "<1", "kinetic_energy_and_motion": "Ga 72%, O 18%"}, {"frequency_cm-1": 201, "symmetry": "A2", "area_percent_of_strongest": "<1", "kinetic_energy_and_motion": "O 41%, Ca 39%, Ga 19%"}, {"frequency_cm-1": 211, "symmetry": "B1", "area_percent_of_strongest": "<1", "kinetic_energy_and_motion": "Ca 41%, Ga 33%, O 26%"}, {"frequency_cm-1": 213, "symmetry": "B2", "area_percent_of_strongest": 3, "kinetic_energy_and_motion": "O 36%, Ga 33%, Ca 31%"}, {"frequency_cm-1": 215, "symmetry": "A1", "area_percent_of_strongest": 4, "kinetic_energy_and_motion": "Ga 40%, Ca 36%, O 24%"}, {"frequency_cm-1": 216, "symmetry": "A2", "area_percent_of_strongest": "<1", "kinetic_energy_and_motion": "Ga 60%, O 22%, Ca 18%"}, {"frequency_cm-1": 219, "symmetry": "A1", "area_percent_of_strongest": 4, "kinetic_energy_and_motion": "Ga 52%, O 30%, Ca 17%"}, {"frequency_cm-1": 221, "symmetry": "B2", "area_percent_of_strongest": 1, "kinetic_energy_and_motion": "O 44%, Ga 32%, Ca 24%"}, {"frequency_cm-1": 222, "symmetry": "B1", "area_percent_of_strongest": "<1", "kinetic_energy_and_motion": "Ca 44%, O 31%, Ga 24%"}, {"frequency_cm-1": 226, "symmetry": "A1", "area_percent_of_strongest": "<1", "kinetic_energy_and_motion": "Ga 37%, O 37%, Ca 25%"}, {"frequency_cm-1": 227, "symmetry": "B2", "area_percent_of_strongest": 3, "kinetic_energy_and_motion": "Ca 36%, Ga 32%, O 32%"}, {"frequency_cm-1": 229, "symmetry": "A1", "area_percent_of_strongest": 3, "kinetic_energy_and_motion": "O 53%, Ga 24%, Ca 23%"}, {"frequency_cm-1": 234, "symmetry": "B2", "area_percent_of_strongest": "<1", "kinetic_energy_and_motion": "Ca 43%, Ga 32%, O 25%"}, {"frequency_cm-1": 238, "symmetry": "B2", "area_percent_of_strongest": 4, "kinetic_energy_and_motion": "O 57%, Ga 24%, Ca 19%"}, {"frequency_cm-1": 239, "symmetry": "B1", "area_percent_of_strongest": 5, "kinetic_energy_and_motion": "O 47%, Ga 44%"}, {"frequency_cm-1": 243, "symmetry": "A1", "area_percent_of_strongest": 2, "kinetic_energy_and_motion": "Ca 43%, O 39%, Ga 18%"}, {"frequency_cm-1": 246, "symmetry": "A2", "area_percent_of_strongest": "<1", "kinetic_energy_and_motion": "O 59%, Ca 21%, Ga 20%"}, {"frequency_cm-1": 250, "symmetry": "B1", "area_percent_of_strongest": 6, "kinetic_energy_and_motion": "O 54%, Ga 25%, Ca 20%"}, {"frequency_cm-1": 256, "symmetry": "A2", "area_percent_of_strongest": "<1", "kinetic_energy_and_motion": "Ca 36%, O 35%, Ga 29%"}, {"frequency_cm-1": 261, "symmetry": "B2", "area_percent_of_strongest": 1, "kinetic_energy_and_motion": "Ca 55%, O 24%, Ga 21%"}, {"frequency_cm-1": 261, "symmetry": "A1", "area_percent_of_strongest": 3, "kinetic_energy_and_motion": "O 46%, Ca 35%, Ga 19%"}, {"frequency_cm-1": 269, "symmetry": "A1", "area_percent_of_strongest": 5, "kinetic_energy_and_motion": "Ca 51%, O 33%, Ga 15%"}, {"frequency_cm-1": 272, "symmetry": "B1", "area_percent_of_strongest": 8, "kinetic_energy_and_motion": "O 57%, Ga 23%, Ca 19%"}, {"frequency_cm-1": 272, "symmetry": "A2", "area_percent_of_strongest": "<1", "kinetic_energy_and_motion": "O 63%, Ca 24%"}, {"frequency_cm-1": 273, "symmetry": "B2", "area_percent_of_strongest": 3, "kinetic_energy_and_motion": "Ca 58%, O 24%, Ga 18%"}, {"frequency_cm-1": 276, "symmetry": "A1", "area_percent_of_strongest": 2, "kinetic_energy_and_motion": "Ca 45%, O 40%"}, {"frequency_cm-1": 283, "symmetry": "A2", "area_percent_of_strongest": "<1", "kinetic_energy_and_motion": "Ca 40%, O 39%, Ga 22%"}, {"frequency_cm-1": 283, "symmetry": "B1", "area_percent_of_strongest": 5, "kinetic_energy_and_motion": "Ca 49%, O 39%"}, {"frequency_cm-1": 286, "symmetry": "A2", "area_percent_of_strongest": 3, "kinetic_energy_and_motion": "O 67%, Ca 27%"}, {"frequency_cm-1": 286, "symmetry": "B2", "area_percent_of_strongest": 9, "kinetic_energy_and_motion": "O 52%, Ca 32%, Ga 16%"}, {"frequency_cm-1": 296, "symmetry": "B2", "area_percent_of_strongest": "<1", "kinetic_energy_and_motion": "O 50%, Ca 29%, Ga 21%"}, {"frequency_cm-1": 296, "symmetry": "B1", "area_percent_of_strongest": 1, "kinetic_energy_and_motion": "O 71%, Ca 25%"}, {"frequency_cm-1": 303, "symmetry": "A1", "area_percent_of_strongest": 4, "kinetic_energy_and_motion": "O 44%, Ca 30%, Ga 26%"}, {"frequency_cm-1": 303, "symmetry": "B1", "area_percent_of_strongest": 6, "kinetic_energy_and_motion": "O 55%, Ga 24%, Ca 20%"}, {"frequency_cm-1": 309, "symmetry": "B2", "area_percent_of_strongest": 5, "kinetic_energy_and_motion": "O 54%, Ca 31%"}, {"frequency_cm-1": 311, "symmetry": "A1", "area_percent_of_strongest": 9, "kinetic_energy_and_motion": "O 43%, Ca 42%, Ga 15%"}, {"frequency_cm-1": 313, "symmetry": "A2", "area_percent_of_strongest": "<1", "kinetic_energy_and_motion": "O 79%"}, {"frequency_cm-1": 318, "symmetry": "A2", "area_percent_of_strongest": 1, "kinetic_energy_and_motion": "O 77%"}, {"frequency_cm-1": 318, "symmetry": "B1", "area_percent_of_strongest": 12, "kinetic_energy_and_motion": "O 80%"}, {"frequency_cm-1": 324, "symmetry": "B1", "area_percent_of_strongest": 4, "kinetic_energy_and_motion": "O 63%, Ca 21%, Ga 16%"}, {"frequency_cm-1": 327, "symmetry": "B2", "area_percent_of_strongest": 1, "kinetic_energy_and_motion": "O 48%, Ca 43%"}, {"frequency_cm-1": 332, "symmetry": "B2", "area_percent_of_strongest": "<1", "kinetic_energy_and_motion": "O 75%, Ca 21%"}, {"frequency_cm-1": 334, "symmetry": "A2", "area_percent_of_strongest": "<1", "kinetic_energy_and_motion": "O 60%, Ca 34%"}, {"frequency_cm-1": 334, "symmetry": "A1", "area_percent_of_strongest": "<1", "kinetic_energy_and_motion": "O 66%, Ca 18%, Ga 16%"}, {"frequency_cm-1": 347, "symmetry": "B1", "area_percent_of_strongest": 1, "kinetic_energy_and_motion": "O 80%, Ca 16%"}, {"frequency_cm-1": 352, "symmetry": "A2", "area_percent_of_strongest": "<1", "kinetic_energy_and_motion": "O 60%, Ga 23%, Ca 17%"}, {"frequency_cm-1": 357, "symmetry": "A1", "area_percent_of_strongest": 1, "kinetic_energy_and_motion": "Ca 49%, O 32%, Ga 19%"}, {"frequency_cm-1": 362, "symmetry": "A1", "area_percent_of_strongest": 1, "kinetic_energy_and_motion": "O 75%, Ca 15%"}, {"frequency_cm-1": 373, "symmetry": "B2", "area_percent_of_strongest": "<1", "kinetic_energy_and_motion": "O 55%, Ga 28%, Ca 17%"}, {"frequency_cm-1": 375, "symmetry": "B2", "area_percent_of_strongest": 1, "kinetic_energy_and_motion": "O 63%, Ca 24%"}, {"frequency_cm-1": 377, "symmetry": "B1", "area_percent_of_strongest": 2, "kinetic_energy_and_motion": "O 75%, Ca 20%"}, {"frequency_cm-1": 378, "symmetry": "A2", "area_percent_of_strongest": "<1", "kinetic_energy_and_motion": "O 83%"}, {"frequency_cm-1": 388, "symmetry": "A1", "area_percent_of_strongest": 8, "kinetic_energy_and_motion": "O 80%, Ga 17%"}, {"frequency_cm-1": 409, "symmetry": "A1", "area_percent_of_strongest": 6, "kinetic_energy_and_motion": "O 75%, Ca 15%"}, {"frequency_cm-1": 415, "symmetry": "A2", "area_percent_of_strongest": "<1", "kinetic_energy_and_motion": "O 74%, Ga 16%"}, {"frequency_cm-1": 422, "symmetry": "B1", "area_percent_of_strongest": 1, "kinetic_energy_and_motion": "O 81%"}, {"frequency_cm-1": 432, "symmetry": "B2", "area_percent_of_strongest": "<1", "kinetic_energy_and_motion": "O 84%"}, {"frequency_cm-1": 455, "symmetry": "B2", "area_percent_of_strongest": "<1", "kinetic_energy_and_motion": "O 78%, Ga 20%"}, {"frequency_cm-1": 455, "symmetry": "A1", "area_percent_of_strongest": "<1", "kinetic_energy_and_motion": "O 83%"}, {"frequency_cm-1": 483, "symmetry": "A1", "area_percent_of_strongest": 15, "kinetic_energy_and_motion": "O 74%, Ga 25%"}, {"frequency_cm-1": 488, "symmetry": "B2", "area_percent_of_strongest": 2, "kinetic_energy_and_motion": "O 74%, Ga 25%; stretches Ga–O"}, {"frequency_cm-1": 499, "symmetry": "A2", "area_percent_of_strongest": "<1", "kinetic_energy_and_motion": "O 87%; stretches Ga–O"}, {"frequency_cm-1": 500, "symmetry": "A1", "area_percent_of_strongest": 10, "kinetic_energy_and_motion": "O 89%; stretches Ga–O"}, {"frequency_cm-1": 501, "symmetry": "B2", "area_percent_of_strongest": 3, "kinetic_energy_and_motion": "O 89%; stretches Ga–O"}, {"frequency_cm-1": 508, "symmetry": "B1", "area_percent_of_strongest": 2, "kinetic_energy_and_motion": "O 86%; stretches Ga–O"}, {"frequency_cm-1": 518, "symmetry": "A2", "area_percent_of_strongest": "<1", "kinetic_energy_and_motion": "O 85%; stretches Ga–O"}, {"frequency_cm-1": 519, "symmetry": "B1", "area_percent_of_strongest": 2, "kinetic_energy_and_motion": "O 77%, Ga 23%; stretches Ga–O"}, {"frequency_cm-1": 527, "symmetry": "A1", "area_percent_of_strongest": 40, "kinetic_energy_and_motion": "O 83%; stretches Ga–O"}, {"frequency_cm-1": 527, "symmetry": "A2", "area_percent_of_strongest": "<1", "kinetic_energy_and_motion": "O 84%, Ga 15%; stretches Ga–O"}, {"frequency_cm-1": 528, "symmetry": "B2", "area_percent_of_strongest": 14, "kinetic_energy_and_motion": "O 85%; stretches Ga–O"}, {"frequency_cm-1": 533, "symmetry": "B1", "area_percent_of_strongest": 10, "kinetic_energy_and_motion": "O 90%; stretches Ga–O"}, {"frequency_cm-1": 537, "symmetry": "A1", "area_percent_of_strongest": 16, "kinetic_energy_and_motion": "O 75%, Ga 24%; stretches Ga–O"}, {"frequency_cm-1": 539, "symmetry": "B1", "area_percent_of_strongest": 8, "kinetic_energy_and_motion": "O 82%, Ga 18%; stretches Ga–O"}, {"frequency_cm-1": 543, "symmetry": "A1", "area_percent_of_strongest": 30, "kinetic_energy_and_motion": "O 82%, Ga 18%; stretches Ga–O"}, {"frequency_cm-1": 553, "symmetry": "B2", "area_percent_of_strongest": 5, "kinetic_energy_and_motion": "O 84%; stretches Ga–O"}, {"frequency_cm-1": 554, "symmetry": "A2", "area_percent_of_strongest": 2, "kinetic_energy_and_motion": "O 80%, Ga 19%; stretches Ga–O"}, {"frequency_cm-1": 579, "symmetry": "B2", "area_percent_of_strongest": 5, "kinetic_energy_and_motion": "O 89%; stretches Ga–O"}, {"frequency_cm-1": 579, "symmetry": "A1", "area_percent_of_strongest": 9, "kinetic_energy_and_motion": "O 88%; stretches Ga–O"}, {"frequency_cm-1": 592, "symmetry": "B2", "area_percent_of_strongest": 2, "kinetic_energy_and_motion": "O 86%; stretches Ga–O"}, {"frequency_cm-1": 621, "symmetry": "B1", "area_percent_of_strongest": "<1", "kinetic_energy_and_motion": "O 91%; stretches Ga–O"}, {"frequency_cm-1": 623, "symmetry": "A2", "area_percent_of_strongest": "<1", "kinetic_energy_and_motion": "O 90%; stretches Ga–O"}, {"frequency_cm-1": 634, "symmetry": "A1", "area_percent_of_strongest": 10, "kinetic_energy_and_motion": "O 88%; stretches Ga–O"}, {"frequency_cm-1": 642, "symmetry": "A2", "area_percent_of_strongest": "<1", "kinetic_energy_and_motion": "O 89%; stretches Ga–O"}, {"frequency_cm-1": 643, "symmetry": "B1", "area_percent_of_strongest": 5, "kinetic_energy_and_motion": "O 87%; stretches Ga–O"}, {"frequency_cm-1": 646, "symmetry": "B2", "area_percent_of_strongest": 2, "kinetic_energy_and_motion": "O 89%; stretches Ga–O"}, {"frequency_cm-1": 647, "symmetry": "A1", "area_percent_of_strongest": "<1", "kinetic_energy_and_motion": "O 89%; stretches Ga–O"}, {"frequency_cm-1": 648, "symmetry": "A2", "area_percent_of_strongest": "<1", "kinetic_energy_and_motion": "O 86%; stretches Ga–O"}, {"frequency_cm-1": 654, "symmetry": "B2", "area_percent_of_strongest": "<1", "kinetic_energy_and_motion": "O 85%; stretches Ga–O"}, {"frequency_cm-1": 658, "symmetry": "B1", "area_percent_of_strongest": "<1", "kinetic_energy_and_motion": "O 88%; stretches Ga–O"}, {"frequency_cm-1": 662, "symmetry": "A1", "area_percent_of_strongest": 3, "kinetic_energy_and_motion": "O 89%; stretches Ga–O"}, {"frequency_cm-1": 670, "symmetry": "B1", "area_percent_of_strongest": 2, "kinetic_energy_and_motion": "O 89%; stretches Ga–O"}, {"frequency_cm-1": 676, "symmetry": "A2", "area_percent_of_strongest": "<1", "kinetic_energy_and_motion": "O 91%; stretches Ga–O"}, {"frequency_cm-1": 676, "symmetry": "A1", "area_percent_of_strongest": 100, "kinetic_energy_and_motion": "O 90%; stretches Ga–O"}, {"frequency_cm-1": 681, "symmetry": "B2", "area_percent_of_strongest": "<1", "kinetic_energy_and_motion": "O 87%; stretches Ga–O"}, {"frequency_cm-1": 702, "symmetry": "B2", "area_percent_of_strongest": "<1", "kinetic_energy_and_motion": "O 88%; stretches Ga–O"}, {"frequency_cm-1": 716, "symmetry": "A1", "area_percent_of_strongest": 1, "kinetic_energy_and_motion": "O 95%; stretches Ga–O"}, {"frequency_cm-1": 723, "symmetry": "A2", "area_percent_of_strongest": "<1", "kinetic_energy_and_motion": "O 93%; stretches Ga–O"}, {"frequency_cm-1": 726, "symmetry": "B1", "area_percent_of_strongest": "<1", "kinetic_energy_and_motion": "O 92%; stretches Ga–O"}, {"frequency_cm-1": 727, "symmetry": "B2", "area_percent_of_strongest": "<1", "kinetic_energy_and_motion": "O 89%; stretches Ga–O"}, {"frequency_cm-1": 749, "symmetry": "A1", "area_percent_of_strongest": 3, "kinetic_energy_and_motion": "O 94%; stretches Ga–O"}, {"frequency_cm-1": 750, "symmetry": "B2", "area_percent_of_strongest": "<1", "kinetic_energy_and_motion": "O 94%; stretches Ga–O"}, {"frequency_cm-1": 763, "symmetry": "B2", "area_percent_of_strongest": "<1", "kinetic_energy_and_motion": "O 93%; stretches Ga–O"}, {"frequency_cm-1": 764, "symmetry": "A1", "area_percent_of_strongest": "<1", "kinetic_energy_and_motion": "O 93%; stretches Ga–O"}, {"frequency_cm-1": 786, "symmetry": "A2", "area_percent_of_strongest": "<1", "kinetic_energy_and_motion": "O 93%; stretches Ga–O"}, {"frequency_cm-1": 786, "symmetry": "B1", "area_percent_of_strongest": 1, "kinetic_energy_and_motion": "O 93%; stretches Ga–O"}], "optical_modes_by_where_symmetry_allows_them": {"Raman": "34A2", "Raman and infrared": "40A1 + 33B1 + 40B2"}, "mean_electronic_permittivity": 3.23}, "ground_state": {"method": "r²SCAN", "program": "dft", "energy_above_hull_meV_per_atom": 2, "magnetic_order": "none"}, "notes_on_the_results": {"notes": ["In the vibration at 676 cm⁻¹, with the largest move of an atom taken as 0.1 Å, the first-order changes of length include −0.03 to +0.12 Å for Ga–O (1.80 to 1.90 Å long, and changing most at 1.82) and −0.05 to 0.00 Å for Ca–O (2.28 to 2.63 Å long, and changing most at 2.39).", "For the three strongest lines, the sites with at least 15% of the kinetic energy are: O2 (35%), O7 (29%) and O4 (17%) in the A1 line at 676 cm⁻¹; O8 (27%) and O5 (24%) in the A1 line at 527 cm⁻¹; O6 (56%) and O5 (17%) in the A1 line at 543 cm⁻¹. An element's sites are numbered in the structure's order.", "Polar modes are given at their transverse frequencies, with only the Raman area that is scattered within about 15 cm⁻¹ of those. Their longitudinal and oblique waves scatter at other frequencies, up to 801 cm⁻¹, and are left out of the lines, the total and the shares.", "A separate calculation of its harmonic spectrum, by frozen waves, found no imaginary mode at its own wavevectors."]}, "run_times": {"this_property": ["r²SCAN DFPT Γ-point phonons, permittivity and Born charges with their ground state (50 atoms, 16 k-points, further k-points of its own for the field's response): 5.0 min on 16 vCPUs (AMD EPYC).", "r²SCAN DFPT Raman tensors and χ⁽²⁾ with their ground state (50 atoms, 2×2×2 k-mesh, 3×3×3 k-mesh for the density and further k-points of its own for the field's response): 8.7 min on 16 vCPUs (AMD EPYC).", "Together these used 3.7 vCPU-hours."]}}